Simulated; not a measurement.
{"formula": "MnReF6", "space_group": "R-3", "property": "magnetic ground state among collinear orders", "method": {"name": "r²SCAN+U (U = 1.7 eV on Mn)", "program": "dft", "known_error": "On oxides and halides with a U in our tests, it told rightly whether a magnet has a net moment or is an antiferromagnet in 158 of 184, missed measured ordered moments by 0.3 μB on average, and gave an order to 10 of 11 that really have none. Its competing phases and elements may have used any of our builds. Put on one zero, their energies agreed within 0.13 meV per atom in nine of ten, but about one magnetic run in fifty ended in another state."}, "notes": ["The moments are spins alone, and a site's is that within a sphere whose radius is about 0.4 of its atom's shortest bond. That holds only a third to three quarters of a 4d or 5d ion's spin.", "The values with spin–orbit coupling rest on a further run, with no atom moved and the spins started along c. All the others leave it out.", "With spin–orbit coupling a gap in r²SCAN+U is usually too narrow, so it needn't be nearer the real one than the gap without.", "The magnetic orders were compared without spin–orbit coupling, which is strong on Re, and can change which is lowest."], "caution": "Some of these results are doubtful; see the notes after them.", "values": {"magnetic_order": "ferrimagnetic", "kind_of_order_is_decided_in_this_method": true, "net_moment_μB_per_formula_unit": 2.0, "magnetisation_T": 0.21, "site_moments_μB": {"Mn": 4.26, "Re": -1.47, "F": -0.05}, "with_spin_orbit": {"sizes_of_spin_moments_μB": {"Mn": 4.26, "Re": 1.44}, "net_spin_moment_μB_per_formula_unit": 2.06}, "without_it_on_the_same_k_points": {"sizes_of_spin_moments_μB": {"Mn": 4.26, "Re": 1.47}, "net_spin_moment_μB_per_formula_unit": 2.0}, "list_of_orders": [{"order": "parallel spins on Mn with Re opposed", "energy_meV_per_magnetic_atom": -38}, {"order": "spins opposed in 2/3 of the Mn–Re pairs at 3.85 Å, 2/3 of the Mn–Mn pairs at 5.23 Å and 2/3 of the Re–Re pairs at 5.23 Å", "energy_meV_per_magnetic_atom": -26}, {"order": "spins opposed in half of the Mn–Re pairs at 3.85 Å, 2/3 of the Mn–Mn pairs at 5.23 Å and 2/3 of the Re–Re pairs at 5.23 Å", "energy_meV_per_magnetic_atom": -20}, {"order": "parallel spins", "energy_meV_per_magnetic_atom": 0}]}, "structure": {"cell": {"a": 5.232, "c": 14.343}, "sites": [["Mn", "3a", 0, 0, 0], ["Re", "3b", 0, 0, 0.5], ["F", "18f", 0.0142, 0.3799, 0.2466]], "relaxed_in": "r²SCAN+U (U = 1.7 eV on Mn)", "starting_structure": "a calculated one, made by putting other elements into a structure from the Materials Project or the Crystallography Open Database and relaxing it with the learned potential PET-OMat"}, "ground_state": {"method": "r²SCAN+U", "program": "dft", "energy_above_hull_meV_per_atom": 0}, "notes_on_the_results": {"notes": ["By their coarse meshes of k-points, the list's energies can be several meV off.", "Spins are opposed in all of the Mn–Re pairs at 3.85 Å and in none of the Mn–Mn pairs at 5.23 Å. The pairs that F bridges at over 140° are Mn–F–Re at 3.85 Å (142°), all opposed.", "This is the lowest state found from eight collinear starts. The list's distances and energies, per Mn or Re atom, are from rougher runs with fewer k-points, on the structure relaxed from parallel spins. With the full k-points, and relaxed only where that promised a gain, the best other state whose large spins aren't parallel lies 11.9 meV per Mn or Re atom higher. The list leaves out further states, from −20 up.", "The crystal has moments on Re, which has no U, and in our tests on such compounds the gap in r²SCAN+U was typically a third of HSE06's."]}}